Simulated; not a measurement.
{"formula": "NiSbTe", "space_group": "P2_1/c", "property": "Mössbauer parameters", "of": {"nucleus": "121Sb"}, "method": {"name": "r²SCAN", "program": "dft", "known_error": "In our tests its isomer shifts missed 16 measured ones by 0.5 mm/s on average, and its quadrupole couplings missed 83 measured ones of various elements, three of them Sb's, by 10% in the median."}, "notes": ["The parameters are for atoms at rest. Velocities are for the γ ray of 37.13 keV. The coupling is eQVzz, for the ground level's tabulated quadrupole moment Q of −543 mb (Stone, IAEA, INDC(NDS)-0833, 2021).", "The isomer shift is against InSb, from the density at the nucleus by a straight line that is fitted to the measured shifts of 16 sites. In our tests that line put InSb itself at +0.47 mm/s, and not at zero. How well it ranks similar crystals hasn't been tested.", "Spin–orbit coupling is left out, which can move the gradients at and beside Sb and Te. In our tests it moved some heavy elements' by next to nothing, and Bi's in Bi₂Se₃ by over half."], "values": {"sites": {"Sb": {"isomer_shift_mm_per_s": -2.01, "quadrupole_coupling_mm_per_s": -10.98, "Vzz_1e21_V_per_m2": 25.0, "asymmetry": 0.21, "Vzz_axis": "at 82° to its shortest bond (to Ni)"}}}, "structure": {"cell": {"a": 6.615, "b": 6.316, "c": 6.609, "beta": 106.72}, "sites": [["Ni", "4e", 0.2501, 0.0022, 0.2472], ["Sb", "4e", 0.3664, 0.1383, 0.6345], ["Te", "4e", 0.1434, 0.6354, 0.357]], "relaxed_in": "r²SCAN", "starting_structure": "a calculated one from the Alexandria database"}, "ground_state": {"method": "r²SCAN", "program": "dft", "energy_above_hull_meV_per_atom": 26, "magnetic_order": "none"}, "notes_on_the_results": {"notes": ["By Löwdin's projections, Sb's valence shell holds 1.82 s and 3.26 p electrons, of which the p orbital along the axis of Vzz holds 0.92 electrons, and the two across it 1.17 each on average. These counts move charge from anions to cations, so they compare only between sites with like neighbours, and to about 0.03 electron. In our tests such counts followed large changes of a gradient, but not always those of about 10%. In a few test crystals an s electron was worth about −19 mm/s of shift, and a p electron +1."]}, "run_times": {"this_property": ["r²SCAN single point with electric field gradients, 2 runs (12 atoms): 16 s (672 k-points) and 27 s (320 k-points) on 16 vCPUs.", "r²SCAN single point (12 atoms, 320 k-points): 42 s on 16 vCPUs (Intel Xeon).", "Together these used 23 vCPU-minutes."]}}